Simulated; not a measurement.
{"formula": "CuScSe2", "space_group": "P2/m", "property": "effective masses", "method": {"name": "r²SCAN without spin–orbit coupling or phonons, as the bare bands' conductivity masses, averaged over each edge's carriers at 300 K", "program": "The DFT code and BoltzTraP2 26.3.1"}, "notes": ["A carrier's mass is the harmonic mean over directions.", "The distance to the next band is the least at one k-point, among the states within 0.1 eV of the edge.", "Coordinates of k are in the reciprocal axes of the conventional cell.", "The remaining notes are on the crystal's structure and ground state.", "r²SCAN puts Cu's and Ag's filled d levels too high, so such a compound's gap is typically 0.6 to 1.1 eV too narrow, and can close."], "caution": "Some of these results are doubtful; see the notes after them.", "values": {"electron_mass_mₑ": 0.47, "electron_masses_by_direction_mₑ": {"at 12° from [10−1]": 0.3, "at 8° from [101]": 0.56, "along b": 0.78}, "electron_density_of_states_mass_mₑ": 0.47, "effective_density_of_conduction_states_at_300_K_per_cm3": 8.2e+18, "conduction_bottom_at": "zone-boundary point k = (0.5, 0.5, −0.5)", "distance_to_the_next_conduction_band_eV": 0.43, "hole_mass_mₑ": 0.54, "hole_masses_by_direction_mₑ": {"along [10−1]": 0.39, "at 3° from [101]": 0.51, "along b": 1.0}, "hole_density_of_states_mass_mₑ": 0.71, "effective_density_of_valence_states_at_300_K_per_cm3": 1.5e+19, "valence_top_at": "Γ", "distance_to_the_next_valence_band_eV": 0.01}, "structure": {"cell": {"a": 6.34, "b": 3.901, "c": 6.736, "beta": 90.83}, "sites": [["Cu", "2m", 0.3775, 0, 0.3372], ["Sc", "1a", 0, 0, 0], ["Sc", "1f", 0, 0.5, 0.5], ["Se", "2m", 0.2399, 0, 0.6738], ["Se", "2n", 0.2449, 0.5, 0.1649]], "relaxed_in": "r²SCAN", "starting_structure": "a calculated one from the Alexandria database"}, "ground_state": {"method": "r²SCAN", "program": "dft", "energy_above_hull_meV_per_atom": 8, "magnetic_order": "none"}, "notes_on_the_results": {"notes": ["The gap of these bands, 0.61 eV, is well under HSE06's with spin–orbit coupling, 1.17, so their edges may be other states than the real ones, or have other shapes.", "The remaining notes are on the crystal's structure and ground state.", "The crystal lies 8 meV per atom above another structure of this formula, one from the Materials Project in space group C2/m."], "on_the_method": {"known_error": "These bands' gap is far from HSE06's, which our tests don't cover, and a light band's mass can then be off by a factor of two or more."}}, "run_times": {"this_property": ["r²SCAN single point with band energies (8 atoms, 144 k-points, bands at 95 k-points): 17 s on 4 vCPUs (AMD EPYC).", "r²SCAN single point with band energies, 4 runs (8 atoms, 144 k-points): from 8 s (bands at 289 k-points) to 11 s (bands at 261 k-points) on 16 vCPUs (AMD EPYC), summing to 36 s.", "BoltzTraP2, band interpolation and Boltzmann transport (8 atoms, 4 bands, 605 irreducible k-points): 5 s on 4 vCPUs (AMD EPYC).", "Together these used 11 vCPU-minutes."]}}